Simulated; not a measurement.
{"formula": "V4SnGeC2", "space_group": "P-6m2", "property": "orbital make-up of the electronic states", "method": {"name": "r²SCAN, with Löwdin's projections of the states", "program": "our DFT code", "known_error": "In our tests on 61 crystals, our DFT code and VASP agreed within 0.05 eV on a centre and 1 point on a share nine times in ten, but another choice of orbitals often changes a share by 10 to 60% of itself, and typically moves a centre by 0.1 eV, or by 0.3 for an early metal's d and 0.7 for a metal's p."}, "notes": ["Our DFT code projects the states on free atoms' orbitals, made orthogonal by Löwdin's method, and our own script averages over energy, so counts and shares are approximate.", "A shell's centre is the mean energy of the middle 80% of its filled states, over all its element's atoms, and its marks are the means around their 10% and 90% points. Its count includes its share of the bonds, so a formally empty shell has one too.", "Energies are from the Fermi level, and states are counted down to −17 eV. A shell may have gaps between its marks, so its centre is a mean and needn't be a level. Weight in a distant band can pull a mark far out, and the centre too.", "Densities of states are of both spins, and are converged to about 5%, except beside narrow peaks and in dips. Those at the Fermi level are averaged over about 0.1 eV, so beside a steep edge they take in its tail.", "The rest of the states lies in shells that aren't named, such as most elements' outer s, or in no orbital, as between the atoms. Most metals' empty p shells aren't projected on, so their neighbours' counts and shares take in part of that weight.", "These states are calculated without spin–orbit coupling, which would split Sn 5p.", "The remaining notes are on the crystal's structure and ground state.", "r²SCAN puts grey tin, the reference for Sn, about 0.1 eV per atom too far below white tin, the metal (against the real difference in Mehl et al., arXiv:2010.07168). So a metal's formation energy can be about 0.1 eV too high for each Sn atom, as our fit to measured intermetallics also finds, with a wide scatter. That changes its energy above the hull only where elemental Sn is a competing phase."], "caution": "The crystal's structure or ground state is in some doubt; see the notes after the results.", "values": {"filled_shells": {"V 3d": {"electrons_per_atom": 3.9, "centre_eV": -2.65, "lower_mark_eV": -6.5, "upper_mark_eV": -0.4}, "Sn 5s": {"electrons_per_atom": 1.4, "centre_eV": -8.08, "lower_mark_eV": -11.4, "upper_mark_eV": -3.4}, "Sn 5p": {"electrons_per_atom": 2.8, "centre_eV": null, "lower_mark_eV": null, "upper_mark_eV": -1.7}, "Ge 4s": {"electrons_per_atom": 1.5, "centre_eV": -9.05, "lower_mark_eV": -11.3, "upper_mark_eV": -4.9}, "Ge 4p": {"electrons_per_atom": 2.9, "centre_eV": -3.63, "lower_mark_eV": null, "upper_mark_eV": -1.4}, "C 2p": {"electrons_per_atom": 3.3, "centre_eV": -4.59, "lower_mark_eV": -6.0, "upper_mark_eV": -3.3}}, "states_at_the_fermi_level_per_eV_per_atom": 0.59, "mean_states_per_eV_per_atom_in_ranges_from_the_fermi_level": {"−1.5 to 0 eV": 0.49, "−0.3 to 0 eV": 0.61, "0 to 0.3 eV": 0.72, "0 to 1.5 eV": 0.95}, "shares_at_the_fermi_level_percent": {"V 3d": 83, "Ge 4p": 5, "Sn 5p": 4, "C 2p": 4, "Sn 5s": 1, "Ge 4s": 1, "the rest": 3}, "states_at_the_fermi_level_per_eV_per_atom_of_its_element": {"V 3d": 0.99, "Sn 5s": 0.064, "Sn 5p": 0.17, "Ge 4s": 0.031, "Ge 4p": 0.23, "C 2p": 0.085}}, "structure": {"cell": {"a": 3.053, "c": 12.47}, "sites": [["V", "2g", 0, 0, 0.3463], ["V", "2h", "1/3", "2/3", 0.1806], ["Sn", "1a", 0, 0, 0], ["Ge", "1d", "1/3", "2/3", 0.5], ["C", "2i", "2/3", "1/3", 0.2618]], "relaxed_in": "r²SCAN", "starting_structure": "a calculated one from the Open Quantum Materials Database"}, "ground_state": {"method": "r²SCAN", "program": "our DFT code", "energy_above_hull_meV_per_atom": 57, "magnetic_order": "ferromagnetic", "kind_of_order_is_decided_in_this_method": false}, "notes_on_the_results": {"notes": ["Part of Sn 5p lies far down, among the s bands, which pull its lower mark down to −9.2 eV, and can pull its centre too, which comes out at −4.21 eV, so neither is given as a value.", "Part of Ge 4p lies far down, among the s bands, which pull its lower mark down to −8.0 eV, so that isn't given as a value.", "Within 1.5 eV of the Fermi level the density of states, per eV and atom and averaged over about 0.1 eV, is highest (1.34) at +1.40 eV. Within 1.5 eV of the Fermi level it is lowest (0.30) at −1.25 eV.", "The remaining notes are on the crystal's structure and ground state.", "The magnetic order is undecided, since the lowest states are too close to rank with confidence. DFT often gives a metal weak moments that the real one lacks, so this one's may not be real."]}, "run_times": {"this_property": ["Our DFT code, r²SCAN single point with density of states, 2 runs (8 atoms, 3,750-point k-mesh for the density of states, spin-polarised): 39 s (507 k-points) and 55 s (2,000 k-points) on 16 vCPUs (AMD EPYC)."]}}